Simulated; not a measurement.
{"material": "Sc₂Pt on InAlP₂(110)", "family": "metallic compounds on III–V and II–VI semiconductors", "design": {"semiconductor": "InAlP2", "face": "(110)", "contact": "Sc2Pt"}, "name": "Sc₂Pt on InAlP₂(110)", "semiconductor": "InAlP2", "semiconductor_face": "(110)", "contact": "Sc2Pt", "contact_structure": "relaxed from COD 2106085", "contact_space_group": "Pnma", "spin": "none, so any magnetic order is left out", "terminating_element": null, "segregated_element": null, "method": "Periodic cells of alternating semiconductor and contact, each with two interfaces and its own orientation of the contact, which takes the strain. The learned potential PET-MAD chose each cell's endings and arrangement. Our DFT code then relaxed all but the semiconductor's middle in r²SCAN (PAW, 480 eV). A barrier joins r²SCAN's Fermi level to the bulk's HSE06 band edges through the electrostatic potential in that middle, with spin–orbit coupling in the valence edge. It and the interface energy are means of the cell's two interfaces. The interface energy is against the bulk semiconductor and the strained contact, whose strain energy is the learned potential's, at the chemical potentials given, which are in the middle of any range that is left free, and against the pure element for any added atoms. That with no reservoir has each cell at the potentials that favour it least, of those that the two crystals allow with the difference between the two mixed elements held as given. A relaxation has settled once its forces are under 0.12 eV/Å and the next step promises under 0.03 eV, or once they are under 0.35 eV/Å and two steps have gained under 0.03 eV.", "check_against_measurements": {"summary": "This method failed its comparison with measurements on such contacts. Against 47 published barriers of cleanly laid contacts on III–V crystals, nearly all pure metals and two on an antimony-covered face, it was 0.30 eV off (root mean square), and 0.19 eV too low on average. The difference between two contacts on one crystal was 0.22 eV off, which is worse than the 0.17 eV of predicting none, though the difference between two semiconductors under one metal did beat that. These compounds, the ordered alloys and interface energies are unchecked. So these values are this method's, and aren't known to be a real contact's.", "properties": {}}, "notes": ["every interface is clean and at 0 K; the search lets the outer 3 to 4 Å of each crystal mix, which for a reactive metal can take up most or all of the contact, as that may be only 11 Å thick", "the search is short and can miss the lowest arrangement, and the barriers have no image lowering or band bending", "the k-mesh is shifted to leave out the zone's centre, so states at a band's very edge aren't sampled; a negative barrier means that the Fermi level lies in the band, and its size is rough", "VASP supplied the band edges' small steps from the k-mesh to the true extrema, and the spin–orbit shift", "the two mixed elements' chemical potentials differ as the energies of formation of InP and AlP do, or as nearly as the contact allows", "InAlP₂ is an ordered crystal, which stands for the alloy with equal parts"], "caution": "Some of these results are doubtful; see the notes after them.", "electron_barrier_eV": 0.85, "hole_barrier_eV": 1.39, "hse06_band_gap_eV": 2.23, "interface_energy_J_per_m2": -0.5, "interface_energy_with_no_reservoir_J_per_m2": -0.11, "values_are": "means over the cells", "cells_without_a_result": 0, "barrier_standard_error_eV": 0.21, "barrier_standard_error_is": "from the difference between a cell's two interfaces", "chemical_potentials_against_the_elements_eV": {"In": -0.36, "Al": -1.1, "P": -0.36, "Sc": -0.81, "Pt": -1.61}, "cells": [{"contact_face": "(011)", "contact_strains_percent": [5.5, 4.9], "area_angstrom2": 68.5, "formula": "Al18In17P42Pt12Sc27", "electron_barrier_eV": 0.81, "hole_barrier_eV": 1.43, "interface_energy_J_per_m2": -0.8, "rough_electron_barriers_at_the_semiconductors_upper_and_lower_faces_from_the_field_in_its_middle_eV": [0.41, 1.2], "k_mesh": [4, 4, 1], "largest_force_eV_per_angstrom": 0.091, "relaxation_settled": true, "thickest_mixed_layer_angstrom": 3.2, "contact_atoms": 39, "contact_atoms_over_3.6_angstrom_from_the_semiconductors": 10, "structure_from_the_learned_potential": {"lattice_angstrom": [[4.012, 5.692, 0.0], [-8.024, 5.692, 0.0], [-2.0, -1.361, 37.114]], "species": ["Sc", "Sc", "Pt", "Pt", "Pt", "Pt", "P", "Sc", "Sc", "Sc", "P", "Sc", "Sc", "P", "Sc", "P", "P", "P", "P", "P", "Al", "Al", "Al", "In", "In", "In", "P", "P", "P", "Al", "P", "Al", "P", "Al", "P", "In", "In", "In", "P", "P", "P", "Al", "P", "Al", "P", "Al", "P", "In", "In", "In", "P", "P", "P", "Al", "P", "Al", "P", "Al", "P", "In", "In", "In", "P", "P", "P", "Al", "P", "Al", "P", "Al", "P", "P", "P", "P", "In", "In", "In", "Al", "Al", "Al", "P", "P", "P", "Sc", "P", "In", "P", "Sc", "Sc", "Sc", "Sc", "P", "Pt", "Pt", "P", "In", "Sc", "Sc", "Pt", "Pt", "Sc", "Sc", "Sc", "Sc", "Sc", "Sc", "Pt", "Pt", "Pt", "Pt", "Sc", "Sc", "Sc", "Sc", "Sc", "Sc"], "cartesian_positions_angstrom": [[-3.44, 2.06, -15.631], [-6.2, 6.669, -15.596], [-0.34, 5.142, -15.693], [-4.396, 8.748, -15.435], [-0.861, 2.019, -14.782], [-4.579, 4.394, -14.775], [-2.428, 7.89, -14.324], [1.47, 3.826, -13.932], [-2.025, 4.311, -13.64], [-2.842, 10.313, -13.261], [-7.15, 7.173, -13.17], [2.392, 6.505, -12.453], [-4.621, 7.302, -12.414], [-0.01, 5.443, -12.473], [-0.894, 7.845, -12.265], [-4.274, 4.645, -12.161], [-4.78, 9.86, -11.75], [-2.119, 7.05, -10.13], [-5.992, 6.888, -10.1], [2.035, 7.174, -10.056], [0.019, 5.808, -10.038], [-4.045, 5.588, -9.908], [-4.051, 11.334, -9.934], [-6.025, 8.455, -8.118], [-2.048, 8.514, -8.053], [-1.944, 2.897, -7.977], [0.053, 4.427, -8.075], [-4.013, 4.312, -7.95], [-4.055, 10.044, -7.968], [-4.012, 5.692, -6.018], [-2.006, 6.986, -6.018], [-8.024, 5.692, -6.018], [-6.018, 6.986, -6.018], [0.0, 5.692, -6.018], [2.006, 6.986, -6.018], [-2.006, 8.538, -4.012], [2.006, 2.846, -4.012], [-2.006, 2.846, -4.012], [-4.012, 4.398, -4.012], [-4.012, 10.09, -4.012], [0.0, 4.398, -4.012], [-4.012, 5.692, -2.006], [-2.006, 6.986, -2.006], [-8.024, 5.692, -2.006], [-6.018, 6.986, -2.006], [0.0, 5.692, -2.006], [2.006, 6.986, -2.006], [-2.006, 8.538, 0.0], [2.006, 2.846, 0.0], [-2.006, 2.846, 0.0], [-4.012, 4.398, 0.0], [-4.012, 10.09, 0.0], [0.0, 4.398, 0.0], [-4.012, 5.692, 2.006], [-2.006, 6.986, 2.006], [-8.024, 5.692, 2.006], [-6.018, 6.986, 2.006], [0.0, 5.692, 2.006], [2.006, 6.986, 2.006], [-2.006, 8.538, 4.012], [2.006, 2.846, 4.012], [-2.006, 2.846, 4.012], [-4.012, 4.398, 4.012], [-4.012, 10.09, 4.012], [0.0, 4.398, 4.012], [-4.012, 5.692, 6.018], [-2.006, 6.986, 6.018], [-8.024, 5.692, 6.018], [-6.018, 6.986, 6.018], [0.0, 5.692, 6.018], [2.006, 6.986, 6.018], [-4.047, 10.03, 7.97], [-0.033, 4.421, 8.013], [-3.971, 4.365, 8.059], [-6.081, 8.549, 7.996], [-1.961, 2.799, 8.044], [-2.018, 8.529, 8.041], [-4.046, 11.294, 9.955], [-4.043, 5.853, 9.927], [0.012, 5.537, 10.104], [-6.128, 6.998, 9.947], [2.015, 6.98, 10.145], [-1.939, 7.139, 10.247], [0.216, 8.467, 11.205], [-4.576, 9.983, 11.846], [-0.079, 3.633, 12.154], [-4.386, 5.061, 12.143], [-5.372, 7.498, 12.333], [-1.907, 6.036, 12.754], [-2.386, 9.325, 13.053], [2.564, 6.663, 12.893], [0.04, 7.556, 13.528], [-3.095, 3.986, 14.062], [0.836, 1.771, 14.234], [-3.584, 7.428, 14.286], [2.43, 4.062, 14.374], [-5.106, 5.532, 15.345], [-0.674, 3.702, 15.179], [0.694, 5.994, 15.143], [-3.043, 9.386, 15.666], [-2.167, 6.562, 16.271], [-0.366, 0.436, 16.264], [-5.243, 8.372, 16.974], [-3.42, 2.685, 16.464], [-2.146, 9.557, 18.069], [0.674, 5.168, 17.682], [-4.583, 6.05, 18.068], [-0.831, 2.851, 17.742], [-0.957, 7.066, 18.779], [-4.852, 10.373, 18.956], [-7.086, 6.901, 19.11], [-2.383, 4.732, 18.93], [-2.453, 1.667, 19.86], [-4.088, 7.95, 20.19], [0.773, 4.097, 20.647], [-4.997, 4.695, 20.981]]}, "structure_relaxed_in_r2scan": {"lattice_angstrom": [[4.012, 5.692, 0.0], [-8.024, 5.692, 0.0], [-1.988, -1.414, 37.116]], "species": ["Sc", "Sc", "Pt", "Pt", "Pt", "Pt", "P", "Sc", "Sc", "Sc", "P", "Sc", "Sc", "P", "Sc", "P", "P", "P", "P", "P", "Al", "Al", "Al", "In", "In", "In", "P", "P", "P", "Al", "P", "Al", "P", "Al", "P", "In", "In", "In", "P", "P", "P", "Al", "P", "Al", "P", "Al", "P", "In", "In", "In", "P", "P", "P", "Al", "P", "Al", "P", "Al", "P", "In", "In", "In", "P", "P", "P", "Al", "P", "Al", "P", "Al", "P", "P", "P", "P", "In", "In", "In", "Al", "Al", "Al", "P", "P", "P", "Sc", "P", "In", "P", "Sc", "Sc", "Sc", "Sc", "P", "Pt", "Pt", "P", "In", "Sc", "Sc", "Pt", "Pt", "Sc", "Sc", "Sc", "Sc", "Sc", "Sc", "Pt", "Pt", "Pt", "Pt", "Sc", "Sc", "Sc", "Sc", "Sc", "Sc"], "cartesian_positions_angstrom": [[-3.409, 2.112, -15.686], [-6.256, 6.704, -15.641], [-0.342, 5.184, -15.722], [-4.37, 8.768, -15.424], [-0.864, 2.03, -14.787], [-4.598, 4.376, -14.788], [-2.396, 7.882, -14.298], [1.46, 3.821, -13.96], [-2.044, 4.336, -13.644], [-2.835, 10.313, -13.237], [-7.105, 7.152, -13.154], [2.403, 6.499, -12.474], [-4.615, 7.31, -12.421], [0.014, 5.372, -12.401], [-0.828, 7.823, -12.262], [-4.261, 4.632, -12.125], [-4.773, 9.836, -11.732], [-2.113, 7.027, -10.132], [-6.017, 6.876, -10.085], [2.0, 7.166, -10.062], [0.013, 5.784, -10.017], [-4.063, 5.6, -9.894], [-4.075, 11.323, -9.945], [-6.023, 8.455, -8.125], [-2.052, 8.514, -8.074], [-1.947, 2.889, -7.992], [0.048, 4.42, -8.05], [-4.013, 4.312, -7.942], [-4.058, 10.05, -7.96], [-4.012, 5.692, -6.018], [-2.006, 6.986, -6.018], [-8.024, 5.692, -6.018], [-6.018, 6.986, -6.018], [0.0, 5.692, -6.018], [2.006, 6.986, -6.018], [-2.006, 8.538, -4.012], [2.006, 2.846, -4.012], [-2.006, 2.846, -4.012], [-4.012, 4.398, -4.012], [-4.012, 10.09, -4.012], [0.0, 4.398, -4.012], [-4.012, 5.692, -2.006], [-2.006, 6.986, -2.006], [-8.024, 5.692, -2.006], [-6.018, 6.986, -2.006], [0.0, 5.692, -2.006], [2.006, 6.986, -2.006], [-2.006, 8.538, 0.0], [2.006, 2.846, 0.0], [-2.006, 2.846, 0.0], [-4.012, 4.398, 0.0], [-4.012, 10.09, 0.0], [0.0, 4.398, 0.0], [-4.012, 5.692, 2.006], [-2.006, 6.986, 2.006], [-8.024, 5.692, 2.006], [-6.018, 6.986, 2.006], [0.0, 5.692, 2.006], [2.006, 6.986, 2.006], [-2.006, 8.538, 4.012], [2.006, 2.846, 4.012], [-2.006, 2.846, 4.012], [-4.012, 4.398, 4.012], [-4.012, 10.09, 4.012], [0.0, 4.398, 4.012], [-4.012, 5.692, 6.018], [-2.006, 6.986, 6.018], [-8.024, 5.692, 6.018], [-6.018, 6.986, 6.018], [0.0, 5.692, 6.018], [2.006, 6.986, 6.018], [-4.044, 10.041, 7.965], [-0.029, 4.429, 8.006], [-3.974, 4.382, 8.064], [-6.076, 8.551, 8.008], [-1.963, 2.811, 8.05], [-2.013, 8.539, 8.05], [-4.041, 11.282, 9.969], [-4.053, 5.86, 9.945], [0.011, 5.534, 10.11], [-6.137, 6.998, 9.957], [2.02, 6.977, 10.138], [-1.939, 7.123, 10.236], [0.208, 8.478, 11.15], [-4.5, 9.975, 11.854], [-0.104, 3.642, 12.165], [-4.385, 5.055, 12.145], [-5.362, 7.499, 12.365], [-1.933, 6.025, 12.726], [-2.314, 9.283, 13.089], [2.576, 6.696, 12.867], [0.036, 7.555, 13.497], [-3.085, 3.965, 14.081], [0.833, 1.766, 14.288], [-3.605, 7.416, 14.302], [2.392, 4.091, 14.353], [-5.09, 5.528, 15.372], [-0.683, 3.706, 15.183], [0.676, 6.012, 15.143], [-3.115, 9.46, 15.642], [-2.142, 6.572, 16.237], [-0.416, 0.439, 16.285], [-5.239, 8.352, 16.947], [-3.406, 2.678, 16.505], [-2.13, 9.59, 18.044], [0.641, 5.155, 17.702], [-4.548, 6.056, 18.104], [-0.822, 2.808, 17.75], [-0.983, 7.082, 18.711], [-4.829, 10.372, 18.895], [-7.033, 6.882, 19.133], [-2.339, 4.707, 18.925], [-2.492, 1.649, 19.856], [-4.102, 7.972, 20.142], [0.785, 4.069, 20.664], [-5.017, 4.678, 20.971]]}}, {"contact_face": "(001)", "contact_strains_percent": [3.3, -0.7], "area_angstrom2": 91.3, "formula": "Al24In25P53Pt24Sc47", "electron_barrier_eV": 0.89, "hole_barrier_eV": 1.35, "interface_energy_J_per_m2": -0.19, "rough_electron_barriers_at_the_semiconductors_upper_and_lower_faces_from_the_field_in_its_middle_eV": [1.0, 0.77], "k_mesh": [4, 2, 1], "largest_force_eV_per_angstrom": 0.102, "relaxation_settled": true, "thickest_mixed_layer_angstrom": 2.4, "contact_atoms": 71, "contact_atoms_over_3.6_angstrom_from_the_semiconductors": 37, "structure_from_the_learned_potential": {"lattice_angstrom": [[8.024, 0.0, 0.0], [0.0, 11.384, 0.0], [3.775, 0.361, 41.165]], "species": ["Sc", "Sc", "Pt", "Pt", "Pt", "Sc", "Sc", "Sc", "Sc", "Pt", "P", "Pt", "Sc", "Pt", "Sc", "Sc", "Sc", "In", "P", "In", "P", "Sc", "In", "P", "P", "P", "P", "Al", "Al", "Al", "P", "Al", "In", "In", "In", "In", "P", "P", "P", "P", "Al", "P", "Al", "P", "Al", "P", "Al", "P", "In", "In", "In", "In", "P", "P", "P", "P", "Al", "P", "Al", "P", "Al", "P", "Al", "P", "In", "In", "In", "In", "P", "P", "P", "P", "Al", "P", "Al", "P", "Al", "P", "Al", "P", "In", "In", "In", "In", "P", "P", "P", "P", "Al", "P", "Al", "P", "Al", "P", "Al", "P", "P", "P", "P", "P", "In", "In", "In", "In", "Al", "Al", "Al", "Al", "P", "P", "P", "P", "In", "P", "In", "P", "P", "Sc", "Sc", "Sc", "Sc", "P", "Pt", "Sc", "Pt", "Sc", "Pt", "P", "Sc", "Sc", "Sc", "Pt", "Pt", "Pt", "Sc", "Sc", "Sc", "Sc", "Sc", "Sc", "Pt", "Pt", "Pt", "Sc", "Sc", "Sc", "Sc", "Sc", "Sc", "Pt", "Pt", "Pt", "Sc", "Sc", "Sc", "Sc", "Sc", "Sc", "Pt", "Pt", "Pt", "Sc", "Sc", "Sc", "Sc", "Sc", "Sc", "Pt", "Pt", "Pt", "Sc", "Sc", "Sc"], "cartesian_positions_angstrom": [[0.265, 0.326, -15.844], [2.68, 8.088, -15.848], [2.325, 4.994, -15.449], [0.003, 8.972, -15.246], [5.859, 1.314, -15.011], [5.858, 7.215, -15.081], [7.969, 3.507, -15.025], [3.376, 11.371, -14.858], [4.67, 3.777, -14.66], [2.217, 2.364, -14.226], [0.546, 6.557, -14.215], [4.067, 8.739, -13.787], [6.181, 10.451, -13.616], [6.662, 5.273, -13.336], [3.002, 6.07, -13.074], [1.546, 8.711, -12.695], [1.092, 0.56, -12.566], [6.614, 2.272, -12.521], [3.456, 10.631, -12.242], [5.998, 7.806, -12.118], [4.789, 4.469, -12.05], [3.69, 2.06, -11.99], [0.981, 3.784, -11.999], [7.677, 9.991, -11.613], [2.184, 7.062, -10.413], [1.858, 1.329, -10.087], [5.745, 1.368, -10.072], [0.278, 5.605, -10.054], [4.189, 5.67, -10.014], [3.805, 11.262, -9.957], [6.243, 6.844, -9.849], [7.764, 11.432, -9.805], [2.043, 8.414, -8.173], [5.98, 2.892, -8.036], [1.968, 2.832, -8.015], [6.081, 8.54, -8.002], [3.955, 4.397, -8.029], [4.016, 10.005, -7.994], [0.018, 4.393, -8.011], [0.063, 10.056, -7.94], [0.0, 0.0, -6.018], [6.018, 6.986, -6.018], [0.0, 5.692, -6.018], [6.018, 1.294, -6.018], [4.012, 0.0, -6.018], [2.006, 6.986, -6.018], [4.012, 5.692, -6.018], [2.006, 1.294, -6.018], [6.018, 8.538, -4.012], [6.018, 2.846, -4.012], [2.006, 8.538, -4.012], [2.006, 2.846, -4.012], [0.0, 10.09, -4.012], [0.0, 4.398, -4.012], [4.012, 10.09, -4.012], [4.012, 4.398, -4.012], [0.0, 0.0, -2.006], [6.018, 6.986, -2.006], [0.0, 5.692, -2.006], [6.018, 1.294, -2.006], [4.012, 0.0, -2.006], [2.006, 6.986, -2.006], [4.012, 5.692, -2.006], [2.006, 1.294, -2.006], [6.018, 8.538, 0.0], [6.018, 2.846, 0.0], [2.006, 8.538, 0.0], [2.006, 2.846, 0.0], [0.0, 10.09, 0.0], [0.0, 4.398, 0.0], [4.012, 10.09, 0.0], [4.012, 4.398, 0.0], [0.0, 0.0, 2.006], [6.018, 6.986, 2.006], [0.0, 5.692, 2.006], [6.018, 1.294, 2.006], [4.012, 0.0, 2.006], [2.006, 6.986, 2.006], [4.012, 5.692, 2.006], [2.006, 1.294, 2.006], [6.018, 8.538, 4.012], [6.018, 2.846, 4.012], [2.006, 8.538, 4.012], [2.006, 2.846, 4.012], [0.0, 10.09, 4.012], [0.0, 4.398, 4.012], [4.012, 10.09, 4.012], [4.012, 4.398, 4.012], [0.0, 0.0, 6.018], [6.018, 6.986, 6.018], [0.0, 5.692, 6.018], [6.018, 1.294, 6.018], [4.012, 0.0, 6.018], [2.006, 6.986, 6.018], [4.012, 5.692, 6.018], [2.006, 1.294, 6.018], [7.996, 4.368, 7.961], [4.028, 4.328, 7.95], [4.027, 10.049, 7.992], [-0.008, 10.107, 8.039], [6.06, 8.492, 8.055], [1.988, 2.841, 8.023], [1.991, 8.53, 8.04], [6.015, 2.765, 8.163], [3.98, 5.6, 9.921], [0.23, 5.582, 9.973], [3.965, 11.397, 9.903], [7.951, 11.417, 10.028], [6.093, 6.819, 10.084], [2.099, 7.05, 10.063], [1.934, 1.418, 10.144], [5.949, 1.358, 10.384], [1.071, 3.549, 11.702], [3.975, 4.221, 11.837], [5.611, 8.671, 11.908], [-0.017, 10.082, 11.965], [3.642, 10.377, 12.031], [3.873, 1.638, 12.294], [6.176, 5.577, 12.532], [2.039, 8.331, 12.328], [7.377, 1.032, 13.35], [0.586, 6.445, 13.375], [1.722, 10.93, 13.682], [2.907, 5.326, 13.927], [5.105, 7.382, 14.285], [7.421, 8.95, 14.207], [0.332, 3.921, 14.269], [4.925, 1.512, 14.691], [4.15, 9.956, 14.769], [2.002, 1.963, 15.094], [7.236, 6.081, 15.6], [1.593, 7.727, 15.356], [4.062, 3.697, 15.708], [6.484, 11.183, 15.682], [1.211, 10.437, 16.226], [6.832, 2.836, 16.108], [4.012, 6.672, 16.488], [1.61, 4.472, 17.047], [4.097, 0.851, 17.296], [6.406, 8.789, 17.239], [3.819, 9.405, 17.952], [6.653, 5.725, 18.152], [1.416, 1.789, 17.869], [1.549, 7.776, 18.039], [4.583, 4.084, 18.216], [7.222, 0.397, 18.203], [4.676, 7.134, 19.458], [7.591, 3.43, 19.365], [2.044, 10.918, 19.408], [2.529, 5.532, 19.41], [5.32, 1.813, 19.527], [7.841, 9.4, 19.476], [5.184, 10.303, 20.114], [7.817, 6.601, 20.304], [2.584, 2.673, 20.147], [2.476, 8.417, 21.242], [5.291, 4.608, 21.354], [7.858, 0.865, 21.449], [5.309, 7.465, 22.048], [7.892, 3.65, 22.032], [2.444, 11.252, 22.084], [2.077, 5.196, 22.062], [4.646, 1.381, 22.119], [7.407, 9.096, 22.167], [4.356, 9.726, 23.333], [7.3, 5.938, 23.484], [1.754, 2.241, 23.557], [1.333, 7.582, 23.409], [3.986, 3.757, 23.452], [6.51, 11.298, 23.603], [4.012, 6.55, 24.174], [6.47, 2.814, 24.244], [1.295, 10.358, 24.378]]}, "structure_relaxed_in_r2scan": {"lattice_angstrom": [[8.024, 0.0, 0.0], [0.0, 11.384, 0.0], [3.795, 0.412, 41.184]], "species": ["Sc", "Sc", "Pt", "Pt", "Pt", "Sc", "Sc", "Sc", "Sc", "Pt", "P", "Pt", "Sc", "Pt", "Sc", "Sc", "Sc", "In", "P", "In", "P", "Sc", "In", "P", "P", "P", "P", "Al", "Al", "Al", "P", "Al", "In", "In", "In", "In", "P", "P", "P", "P", "Al", "P", "Al", "P", "Al", "P", "Al", "P", "In", "In", "In", "In", "P", "P", "P", "P", "Al", "P", "Al", "P", "Al", "P", "Al", "P", "In", "In", "In", "In", "P", "P", "P", "P", "Al", "P", "Al", "P", "Al", "P", "Al", "P", "In", "In", "In", "In", "P", "P", "P", "P", "Al", "P", "Al", "P", "Al", "P", "Al", "P", "P", "P", "P", "P", "In", "In", "In", "In", "Al", "Al", "Al", "Al", "P", "P", "P", "P", "In", "P", "In", "P", "P", "Sc", "Sc", "Sc", "Sc", "P", "Pt", "Sc", "Pt", "Sc", "Pt", "P", "Sc", "Sc", "Sc", "Pt", "Pt", "Pt", "Sc", "Sc", "Sc", "Sc", "Sc", "Sc", "Pt", "Pt", "Pt", "Sc", "Sc", "Sc", "Sc", "Sc", "Sc", "Pt", "Pt", "Pt", "Sc", "Sc", "Sc", "Sc", "Sc", "Sc", "Pt", "Pt", "Pt", "Sc", "Sc", "Sc", "Sc", "Sc", "Sc", "Pt", "Pt", "Pt", "Sc", "Sc", "Sc"], "cartesian_positions_angstrom": [[0.29, 0.307, -15.881], [2.656, 8.082, -15.812], [2.317, 5.022, -15.457], [0.002, 8.942, -15.229], [5.911, 1.332, -14.983], [5.82, 7.212, -15.075], [7.978, 3.449, -15.008], [3.427, 11.379, -14.854], [4.717, 3.8, -14.736], [2.248, 2.37, -14.28], [0.592, 6.58, -14.225], [4.09, 8.735, -13.77], [6.222, 10.442, -13.661], [6.731, 5.336, -13.346], [2.994, 6.012, -13.081], [1.582, 8.698, -12.631], [1.072, 0.566, -12.596], [6.59, 2.302, -12.47], [3.452, 10.639, -12.235], [6.051, 7.842, -12.114], [4.844, 4.481, -12.105], [3.669, 2.115, -12.039], [1.028, 3.712, -11.948], [7.669, 10.005, -11.606], [2.144, 7.026, -10.4], [1.837, 1.32, -10.08], [5.755, 1.349, -10.054], [0.231, 5.581, -10.08], [4.164, 5.664, -10.034], [3.801, 11.285, -9.965], [6.2, 6.842, -9.852], [7.762, 11.431, -9.792], [2.034, 8.415, -8.179], [5.975, 2.886, -8.038], [1.964, 2.843, -8.017], [6.052, 8.543, -8.009], [3.956, 4.402, -8.03], [3.995, 10.022, -7.999], [0.002, 4.393, -8.001], [0.046, 10.043, -7.935], [0.0, 0.0, -6.018], [6.018, 6.986, -6.018], [0.0, 5.692, -6.018], [6.018, 1.294, -6.018], [4.012, 0.0, -6.018], [2.006, 6.986, -6.018], [4.012, 5.692, -6.018], [2.006, 1.294, -6.018], [6.018, 8.538, -4.012], [6.018, 2.846, -4.012], [2.006, 8.538, -4.012], [2.006, 2.846, -4.012], [0.0, 10.09, -4.012], [0.0, 4.398, -4.012], [4.012, 10.09, -4.012], [4.012, 4.398, -4.012], [0.0, 0.0, -2.006], [6.018, 6.986, -2.006], [0.0, 5.692, -2.006], [6.018, 1.294, -2.006], [4.012, 0.0, -2.006], [2.006, 6.986, -2.006], [4.012, 5.692, -2.006], [2.006, 1.294, -2.006], [6.018, 8.538, 0.0], [6.018, 2.846, 0.0], [2.006, 8.538, 0.0], [2.006, 2.846, 0.0], [0.0, 10.09, 0.0], [0.0, 4.398, 0.0], [4.012, 10.09, 0.0], [4.012, 4.398, 0.0], [0.0, 0.0, 2.006], [6.018, 6.986, 2.006], [0.0, 5.692, 2.006], [6.018, 1.294, 2.006], [4.012, 0.0, 2.006], [2.006, 6.986, 2.006], [4.012, 5.692, 2.006], [2.006, 1.294, 2.006], [6.018, 8.538, 4.012], [6.018, 2.846, 4.012], [2.006, 8.538, 4.012], [2.006, 2.846, 4.012], [0.0, 10.09, 4.012], [0.0, 4.398, 4.012], [4.012, 10.09, 4.012], [4.012, 4.398, 4.012], [0.0, 0.0, 6.018], [6.018, 6.986, 6.018], [0.0, 5.692, 6.018], [6.018, 1.294, 6.018], [4.012, 0.0, 6.018], [2.006, 6.986, 6.018], [4.012, 5.692, 6.018], [2.006, 1.294, 6.018], [7.996, 4.366, 7.957], [4.028, 4.33, 7.948], [4.019, 10.055, 7.987], [-0.003, 10.103, 8.029], [6.056, 8.507, 8.056], [1.986, 2.841, 8.031], [1.994, 8.529, 8.047], [6.017, 2.761, 8.176], [3.997, 5.602, 9.927], [0.21, 5.588, 9.98], [3.951, 11.395, 9.907], [7.948, 11.396, 10.036], [6.084, 6.841, 10.065], [2.106, 7.03, 10.057], [1.921, 1.413, 10.14], [5.938, 1.332, 10.352], [1.033, 3.519, 11.709], [3.974, 4.215, 11.818], [5.594, 8.679, 11.899], [-0.009, 10.086, 11.996], [3.66, 10.381, 12.037], [3.815, 1.646, 12.336], [6.185, 5.576, 12.52], [2.065, 8.319, 12.316], [7.384, 0.98, 13.456], [0.614, 6.441, 13.349], [1.768, 11.021, 13.634], [2.952, 5.332, 13.918], [5.062, 7.336, 14.229], [7.433, 8.89, 14.192], [0.345, 3.891, 14.295], [4.908, 1.498, 14.74], [4.134, 9.876, 14.791], [2.041, 1.992, 15.098], [7.249, 6.06, 15.564], [1.74, 7.786, 15.274], [4.092, 3.738, 15.76], [6.439, 11.109, 15.718], [1.201, 10.471, 16.173], [6.832, 2.85, 16.127], [4.07, 6.609, 16.486], [1.591, 4.505, 17.081], [4.1, 0.892, 17.346], [6.476, 8.731, 17.292], [3.85, 9.446, 17.842], [6.66, 5.744, 18.116], [1.381, 1.789, 17.841], [1.619, 7.835, 17.981], [4.581, 4.1, 18.27], [7.22, 0.399, 18.239], [4.669, 7.129, 19.453], [7.55, 3.425, 19.379], [2.054, 10.928, 19.37], [2.504, 5.552, 19.415], [5.296, 1.817, 19.567], [7.87, 9.41, 19.49], [5.158, 10.293, 20.068], [7.85, 6.584, 20.256], [2.532, 2.668, 20.144], [2.446, 8.419, 21.228], [5.279, 4.62, 21.4], [7.834, 0.84, 21.477], [5.284, 7.466, 22.048], [7.908, 3.661, 22.045], [2.417, 11.26, 22.091], [2.068, 5.21, 22.091], [4.627, 1.356, 22.132], [7.364, 9.079, 22.191], [4.319, 9.73, 23.326], [7.305, 5.98, 23.489], [1.784, 2.209, 23.564], [1.338, 7.611, 23.427], [3.993, 3.754, 23.493], [6.499, 11.282, 23.641], [4.031, 6.556, 24.147], [6.496, 2.808, 24.228], [1.272, 10.356, 24.367]]}}], "notes_on_the_results": {"notes": ["in cells 1 and 2 the two interfaces together are rich in the semiconductor's anions, as the search could choose among a face's endings and add atoms; a real contact with fewer to draw on could have another barrier", "in all of its cells the two crystals have mixed, so the interface isn't abrupt: the barrier there is that of the mixed layer found, and not of the contact's own crystal and face, and the interface energy includes the heat of that reaction, as far as this thin cell and short search let it go", "the search could add or remove atoms at the chemical potentials given, as if from a reservoir, and the interface energy includes what that gained; had the two crystals been their only source, with pure elements left over or the alloy's proportions shifted, the same cells would give −0.11 J/m², or less if those elements reacted in turn"]}, "run_times": ["structure search with the learned potential PET-MAD, 2 runs (116 to 173 atoms): 888 to 990 s each on 16 vCPUs (AMD EPYC).", "r²SCAN relaxation in our DFT code, 2 runs (116 to 173 atoms): 83 to 158 s each on 16 vCPUs (AMD EPYC).", "r²SCAN single point in our DFT code (116 atoms): 413 s on 16 vCPUs (AMD EPYC).", "r²SCAN single point in our DFT code (173 atoms): 136 s on 16 vCPUs (AMD EPYC)."]}